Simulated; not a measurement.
{"formula": "MnZn2Al", "space_group": "P4/mmm", "property": "Bader charges", "method": {"name": "r²SCAN, with Bader's analysis of the density", "program": "our DFT code", "known_error": "In our tests on over 100 crystals, our DFT code's and VASP's mean charges of an element differed by 0.01 e in the median, and by about 0.3 e at most, in perchlorates, where our DFT code's match a calculation with all the electrons."}, "notes": ["A Bader charge is not an oxidation state: in a salt it's usually smaller, and in an alloy it also counts how the atoms share the space.", "Our own script averages the atoms' charges, and gives any maximum of the density on a bond between two like atoms of a non-metal or metalloid to those atoms.", "Electrons between the atoms, as in an electride, count as an atom's unless the density has a maximum there.", "The remaining notes are on the crystal's structure and ground state.", "r²SCAN can give a metal moments that are too large, or that the real one lacks, and can choose the wrong order."], "values": {"mean_charges_e": {"Mn": 0.05, "Zn": -0.43, "Al": 0.8}, "mean_basin_volumes_Å3": {"Mn": 13.9, "Zn": 15.1, "Al": 11.2}}, "structure": {"cell": {"a": 3.775, "c": 3.885}, "sites": [["Mn", "1a", 0, 0, 0], ["Zn", "2e", 0, 0.5, 0.5], ["Al", "1c", 0.5, 0.5, 0]], "relaxed_in": "r²SCAN", "starting_structure": "a calculated one from the Alexandria database"}, "ground_state": {"method": "r²SCAN", "program": "our DFT code", "energy_above_hull_meV_per_atom": 0, "magnetic_order": "ferromagnetic"}, "run_times": {"this_property": ["Our DFT code, r²SCAN single point with Bader charges (4 atoms, 3,888 k-points, spin-polarised): 57 s on 4 vCPUs (AMD EPYC)."]}}